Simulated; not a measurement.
{"formula": "CrMn5Fe2", "space_group": "I4/mmm", "property": "orbital make-up of the electronic states", "method": {"name": "r²SCAN, with Löwdin's projections of the states", "program": "our DFT code", "known_error": "In our tests on 61 crystals, our DFT code and VASP agreed within 0.05 eV on a centre and 1 point on a share nine times in ten, but another choice of orbitals often changes a share by 10 to 60% of itself, and typically moves a centre by 0.1 eV, or by 0.3 for an early metal's d and 0.7 for a metal's p."}, "notes": ["Our DFT code projects the states on free atoms' orbitals, made orthogonal by Löwdin's method, and our own script averages over energy, so counts and shares are approximate.", "A shell's centre is the mean energy of the middle 80% of its filled states, over all its element's atoms, and its marks are the means around their 10% and 90% points. Its count includes its share of the bonds, so a formally empty shell has one too.", "Energies are from the Fermi level, and states are counted down to −12 eV, or −17 for Cr 3d. A shell may have gaps between its marks, so its centre is a mean and needn't be a level. Weight in a distant band can pull a mark far out, and the centre too.", "Densities of states are of both spins, and are converged to about 5%, except beside narrow peaks and in dips. Those at the Fermi level are averaged over about 0.1 eV, so beside a steep edge they take in its tail.", "The rest of the states lies in shells that aren't named, such as most elements' outer s, or in no orbital, as between the atoms. Most metals' empty p shells aren't projected on, so their neighbours' counts and shares take in part of that weight.", "The remaining notes are on the crystal's structure and ground state.", "r²SCAN puts the magnetic metals Cr, Fe and Co too low in energy beside many of their compounds, so one that has been made can seem unstable, most of all where that element is among its competing phases.", "r²SCAN can give a metal moments that are too large, or that the real one lacks, and can choose the wrong order.", "r²SCAN's large moments on Mn made several metals' volumes over 5% too large in our tests."], "structure": {"cell": {"a": 5.502, "c": 6.993}, "sites": [["Cr", "2a", 0, 0, 0], ["Mn", "2b", 0, 0, 0.5], ["Mn", "8f", 0.25, 0.25, 0.25], ["Fe", "4c", 0, 0.5, 0]], "relaxed_in": "r²SCAN", "starting_structure": "a calculated one from the Alexandria database"}, "values": {"filled_shells": {"Cr 3d": {"electrons_per_atom": 5.0, "centre_eV": -2.79, "lower_mark_eV": -4.2, "upper_mark_eV": -1.3}, "Mn 3d": {"electrons_per_atom": 5.7, "centre_eV": -3.02, "lower_mark_eV": -4.6, "upper_mark_eV": -1.1}, "Fe 3d": {"electrons_per_atom": 6.8, "centre_eV": -2.33, "lower_mark_eV": -4.3, "upper_mark_eV": -0.8}}, "states_at_the_fermi_level_per_eV_per_atom": 0.36, "mean_states_per_eV_per_atom_in_ranges_from_the_fermi_level": {"−1.5 to 0 eV": 0.96, "−0.3 to 0 eV": 0.32, "0 to 0.3 eV": 0.5, "0 to 1.5 eV": 1.03}, "shares_at_the_fermi_level_percent": {"Mn 3d": 49, "Fe 3d": 28, "Cr 3d": 5, "the rest": 18}, "states_at_the_fermi_level_per_eV_per_atom_of_its_element": {"Cr 3d": 0.14, "Mn 3d": 0.28, "Fe 3d": 0.41}}, "ground_state": {"method": "r²SCAN", "program": "our DFT code", "energy_above_hull_meV_per_atom": 39, "magnetic_order": "ferrimagnetic"}, "notes_on_the_results": {"notes": ["Within 1.5 eV of the Fermi level the density of states, per eV and atom and averaged over about 0.1 eV, is highest (1.67) at −1.05 eV. It stays above half of that from −1.58 to −0.68 eV, which reaches beyond those 1.5 eV. Within 1.5 eV of the Fermi level it is lowest (0.29) at −0.15 eV."]}, "run_times": {"this_property": ["Our DFT code, r²SCAN single point with density of states (8 atoms, 9×9×9 k-mesh, 17×17×17 k-mesh for the density of states, spin-polarised): 60 s on 16 vCPUs (AMD EPYC)."]}}